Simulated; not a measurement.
{"formula": "PtSe2", "space_group": "R-3m", "property": "spin–orbit splittings at the band edges", "method": {"name": "r²SCAN with spin–orbit coupling", "program": "dft", "known_error": "In our tests on 11 semiconductors with no atom heavier than tellurium, r²SCAN's split-off energies were typically 5% under the measured ones (in Carrier and Wei, arXiv:cond-mat/0403409), while its gaps are usually too narrow, and its spin splittings have had only one test against measurement (Sakano et al., arXiv:1205.3005)."}, "notes": ["The bands, and so the gap, were made self-consistent with spin–orbit coupling, with no atom moved.", "The crystal has an inversion, which with time reversal keeps every level twofold, so no band's spins are split.", "Coordinates of k are in the reciprocal axes of the conventional cell."], "caution": "The crystal's structure or ground state is in some doubt; see the notes after the results.", "structure": {"cell": {"a": 3.692, "c": 17.276}, "sites": [["Pt", "3a", 0, 0, 0], ["Se", "6c", 0, 0, 0.2568]], "relaxed_in": "r²SCAN+rVV10", "starting_structure": "a calculated one from the Open Quantum Materials Database"}, "values": {"r²SCAN_gap_without_the_coupling_eV": 0.5, "r²SCAN_gap_with_the_coupling_eV": 0.47, "valence_top_at": "near k = (0.06, 0.01, 0)", "conduction_bottom_at": "near k = (0.25, 0.25, 0)", "valence_spin_splitting_meV": 0, "valence_spin_splitting_coefficient_α_eV_Å": 0, "conduction_spin_splitting_meV": 0, "conduction_spin_splitting_coefficient_α_eV_Å": 0}, "measured": ["Measured on PtSe2 (1T, P-3m1): band gap 0.62 eV (film, bilayer, scanning tunneling spectroscopy)."], "ground_state": {"method": "r²SCAN+rVV10", "program": "dft", "energy_above_hull_meV_per_atom": 10, "magnetic_order": "none"}, "notes_on_the_results": {"notes": ["Without the coupling, neither edge is a threefold level that lies clear of the other bands, so no split-off energy is given.", "The remaining notes are on the crystal's structure and ground state.", "The crystal lies 10 meV per atom above another structure of this formula, a measured one (COD 1539198) in space group P-3m1.", "In r²SCAN+rVV10, a gap as narrow as this crystal's is often half the real one, or less."]}, "run_times": {"this_property": ["r²SCAN single point, 2 runs (3 atoms): 5 s (196 k-points) and 5 s (675 k-points) on 4 vCPUs (AMD EPYC).", "r²SCAN single point with band energies, 3 runs (3 atoms, 338 k-points): from 5 s (bands at 11 k-points) to 8 s (bands at 214 k-points) on 4 vCPUs (AMD EPYC), summing to 19 s.", "r²SCAN+SOC single point with band energies (3 atoms, 242 k-points, with a search for the band edges over many further k-points): 10 s on 4 vCPUs (AMD EPYC).", "Together these used 2.6 vCPU-minutes."]}}